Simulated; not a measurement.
{"formula": "Cu2ZnSiTe2S2", "space_group": "C2", "property": "point defect", "of": {"defect": "S vacancy"}, "method": {"name": "r²SCAN supercell at one k-point, searched from several starting structures in PBEsol, corrected for its size, and set against HSE06's band edges", "program": "VASP 6.6.1, with our DFT code for the band edges and the permittivity, and pydefect 0.10.1 for the correction", "known_error": "Seven anion vacancies' levels were 0.6 eV from measured ones on average; formation energies were 0.5 eV off for Schottky and Frenkel pairs, nearly all in halides, and a like calculation of neutral oxygen vacancies was 0.8 eV off."}, "notes": ["Charges from +2 to −2 were calculated, in a supercell of 48 atoms whose images lie 10.5 Å apart. There, at one mean-value k-point, away from Γ, VASP relaxed 15 defect structures with PBEsol, and then, with r²SCAN, the best at each charge that the defect held. A relaxation stops, often at its first step in the second functional, once it is predicted to gain under 4 meV more in the first or 8 meV in the second, and that gain is counted. One that runs out of steps may have up to 50 meV left. The size correction (after Kumagai and Oba) uses a static permittivity of 10.8 to 11.4 by axis.", "The remaining notes are on the crystal's structure and ground state.", "r²SCAN puts Cu's and Ag's filled d levels too high, so such a compound's gap is typically 0.6 to 1.1 eV too narrow, and can close."], "caution": "Some of these results are doubtful; see the notes after them.", "values": {"host_band_gap_eV": 1.78, "stable_charges": [0, -1, -2], "transition_levels": [{"charges": "0/-1", "above_valence_band_eV": 1.1, "below_conduction_band_eV": 0.68}, {"charges": "-1/-2", "above_valence_band_eV": 1.5, "below_conduction_band_eV": 0.28}], "formation_energy_with_fermi_level_at_valence_band_top_eV": {"+2": 2.57, "0": 1.67, "-1": 2.77, "-2": 4.28}, "formation_energy_with_fermi_level_in_mid_gap_eV": 1.67, "growth_for_these_energies": {"favours_the_defect": "most", "chemical_potentials_from_elements_at_0_K_eV": {"S": -1.05}, "in_equilibrium_with": ["the phases into which the crystal would decompose, in its place", "solid Cu₄Si from our own calculations", "solid SiS₂ from the Materials Project", "solid ZnTe from the Materials Project", "solid Cu₃SiTe₄ from Alexandria", "solid Cu₂ZnSiS₄ from the Materials Project"]}, "unpaired_electrons": {"0": 0, "-1": 1, "-2": 0}, "capture_of_a_carrier": {"charge_before": -1, "captures": "hole", "zero_phonon_line_eV": 1.1, "relaxation_energy_eV": 0.16, "mean_phonon_energy_meV": 21, "huang_rhys_factor": null, "classical_barrier_to_nonradiative_capture_eV": 1.4, "emission_peak_if_radiative_eV": 0.94, "emission_width_at_300_K_eV": 0.22}}, "structure": {"cell": {"a": 12.405, "b": 5.602, "c": 5.575, "beta": 115.35}, "sites": [["Cu", "4c", 0.2496, 0, 0.3062], ["Zn", "2a", 0, 0.4745, 0], ["Si", "2b", 0, 0.0402, 0.5], ["Te", "4c", 0.1335, 0.7689, 0.871], ["S", "4c", 0.1192, 0.245, 0.383]], "relaxed_in": "r²SCAN", "starting_structure": "a calculated one from the Open Quantum Materials Database"}, "ground_state": {"method": "r²SCAN", "program": "our DFT code", "energy_above_hull_meV_per_atom": 54, "magnetic_order": "none"}, "notes_on_the_results": {"notes": ["Aligned by the mean electrostatic potential, HSE06's valence-band top lies 0.55 eV below r²SCAN's, and its conduction-band bottom 0.12 eV above r²SCAN's, whose gap is 1.11 eV with the supercell's settings. These values leave out spin–orbit coupling, which narrows the ground state's gap by 0.07 eV. Unless it is said below, a deep level stays put while those edges move, so its depth changes by that edge's shift.", "No positive state was found to be stable in the gap (though the crossing (+2/0) lies only 0.45 eV inside the valence band).", "At a charge of 0, one Cu atom nearby moves 1.2 Å towards the site, and then has 1 Cu at 2.39 Å, 1 Zn at 2.58 Å, 1 Si at 2.61 Å and 2 Te at 2.67 to 2.76 Å, while one other Cu atom moves 1.1 Å towards the site. At a charge of −1, with one unpaired electron and 50% of the atoms' spin on two Cu, one Si and one Zn, one Cu atom nearby moves 1.6 Å towards the site, and then has 1 Si at 2.31 Å, 1 Cu at 2.40 Å, 1 Zn at 2.49 Å and 1 Te at 2.67 Å, while one other Cu atom moves 1.2 Å towards the site. At a charge of −2, one Cu atom nearby moves 1.6 Å towards the site, and then has 1 Si at 2.26 Å, 1 Cu at 2.42 Å, 1 Zn at 2.43 Å and 1 Te at 2.69 Å, while one other Cu atom moves 1.2 Å.", "These energies put the crystal 54 meV per atom above its competing phases of other formulas, so it is taken as level with them, which narrows the chemical potentials' range or fixes them.", "At a charge of −1 the defect can capture a hole from the valence-band top, which frees 1.10 eV. The atoms then move, by 7.1 amu^½ Å in mass-weighted distance, and give 0.16 eV to phonons, so the emission peaks at 0.94 eV. Of that relaxation, 0.03 eV is the correction for the cell's size, mostly for the ions' polarisation beyond it. The motion and its forces are only those within the cell. By the forces that set off that motion, the phonons' mean energy is 21 meV, and so the Huang–Rhys factor is 7.6. That makes the band 0.14 eV wide at half its height in the cold, and 0.22 eV at 300 K. The two states' parabolas cross 1.4 eV up, which is the classical barrier to capture without light. Any error in HSE06's gap passes into these energies. Stiff modes rule the phonons' mean energy, and far softer ones the atoms' motion, so that Huang–Rhys factor can't be trusted. In our tests in GaN, this method's emission peaks were 0.15 to 0.9 eV too low.", "That near the conduction-band bottom, and at so high a charge, (−1/−2) may not lie in the gap at all, given the error of the correction for the cell's size.", "No growth is in equilibrium with so unstable a crystal. Its own atoms' chemical potentials are on average 0.05 eV higher than those that are used, and one element's may be many times that, which would shift the formation energies, but not the levels.", "At a charge of +2, where it isn't stable, the last carriers may be the band's own, which only so small a cell holds near the defect. Only the nearest neighbours are listed, so longer bonds may be left out."]}, "run_times": {"this_property": ["Our DFT code, r²SCAN single point (8 atoms, 48 k-points): 9 s on 4 vCPUs (Intel Xeon 6975P-C).", "Our DFT code, HSE06 single point with band energies (8 atoms, 100 k-points, bands at 3 k-points): 2.0 min on 16 vCPUs (AMD EPYC).", "Our DFT code, r²SCAN single point with band energies (8 atoms, 135 k-points, bands at 4 k-points): 13 s on 4 vCPUs (AMD EPYC).", "Our DFT code, r²SCAN DFPT Γ-point phonons, permittivity and Born charges with their ground state (8 atoms, 128 k-points, further k-points of its own for the field's response): 2.9 min on 4 vCPUs (AMD EPYC 9R45).", "pydefect, finite-size charge corrections, 15 runs: 2 to 3 s each on 4 vCPUs, summing to 33 s.", "Its runs, timed or not, include those on the perfect crystal, and any on an element, but not those behind its hull of competing phases."]}}